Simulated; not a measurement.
{"formula": "Ca3Ga3TaSi2O14", "space_group": "P321", "property": "the elastic constants, and the bulk, shear and Young's moduli, in a hybrid", "method": {"name": "small strains in a hybrid, starting from the crystal as relaxed in HSEsol", "program": "dft", "run_in": "HSEsol", "as_run": ["The DFT code strained the relaxed crystal in HSEsol. Its stresses are corrected for a coarse k-mesh by runs of r²SCAN."], "in_general": "The crystal is strained slightly along each independent direction, in the hybrid that relaxed it and its own magnetic order. Each cell's atoms are relaxed on a coarse k-mesh, and r²SCAN's change of stress on a fine one corrects for that, except in a magnetic or correlated insulator, or where a strain nearly closes r²SCAN's gap. The moduli are Hill's means at 0 K. The DFT code relaxes the crystal and each strained cell's atoms, and gives the stresses. Our own scripts combine them and fit the constants."}, "notes": ["The DFT code strained the relaxed crystal in HSEsol. Its stresses are corrected for a coarse k-mesh by runs of r²SCAN."], "structure": {"cell": {"a": 8.046, "c": 4.945}, "sites": [["Ca", "3e", 0.4234, 0, 0], ["Ga", "3f", 0.7455, 0, 0.5], ["Ta", "1a", 0, 0, 0], ["Si", "2d", "1/3", "2/3", 0.5513], ["O", "2d", "1/3", "2/3", 0.2298], ["O", "6g", 0.0832, 0.2246, 0.2368], ["O", "6g", 0.1547, 0.6786, 0.6905]], "relaxed_in": "HSEsol", "starting_structure": "a measured one from the Crystallography Open Database"}, "values": {"bulk_modulus_in_GPa": 115, "shear_modulus_in_GPa": 39, "Young's_modulus_in_GPa": 105}, "notes_on_the_results": {"notes": ["Elastic constants in GPa (atoms relaxed under strains of about 1%, x along a and y in the plane of a and b): C₁₁ = 162, C₁₂ = 79.4, C₁₃ = 82.9, C₃₃ = 238, C₄₄ = 28.4, C₁₄ = −0.9.", "A polycrystal, by Hill's mean: bulk modulus 115 GPa, shear modulus 39.0 GPa, Young's modulus 105 GPa, Poisson's ratio 0.35.", "Held at the hybrid's lattice and not its own, and with its atoms relaxed, r²SCAN gives a bulk modulus of 124 GPa and a shear modulus of 44.4 GPa."]}, "run_times": {"this_calculation": ["r²SCAN relaxation in a fixed cell for the elastic constants, 5 runs (23 atoms, 72 k-points): from 24 s (5 steps) to 43 s (6 steps) on 16 vCPUs, summing to 2.9 min.", "HSEsol relaxation in a fixed cell for the elastic constants, 4 runs (23 atoms, 16 k-points): from 3.0 min (5 steps) to 12 min (11 steps) on 16 vCPUs, summing to 24 min.", "r²SCAN single point for the elastic constants, 8 runs (23 atoms): from 12 s (16 k-points) to 31 s (72 k-points) on 4 vCPUs, summing to 3.0 min.", "Together these used 7.5 vCPU-hours."]}}